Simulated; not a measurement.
{"formula": "Cu2NiSn", "space_group": "Fm-3m", "property": "relaxed structure and ground state", "method": {"name": "r²SCAN+D4", "program": "dft", "in_general": "The crystal is relaxed with density functional theory in a plane-wave PAW code, using r²SCAN+D4, with spin. That is r²SCAN, a meta-GGA functional, with the D4 correction for dispersion forces. DFT starts from a learned potential's guess (PET-MAD or PET-OMat) where that lies near the starting structure, and from the starting structure too where the guess goes far. A few collinear magnetic orders are tried wherever a moment survives, and the relaxation keeps the starting symmetry unless such an order lowers it. All this is at 0 K, for perfectly ordered crystals, without zero-point energy, spin–orbit coupling or a Hubbard U. D4 adds an attraction between pairs of atoms, whose strength goes by their elements, their numbers of neighbours and their estimated charges, and a term for triples. For many elements the pairs' strength can change abruptly with the number of neighbours, which put steps of up to 40 meV per atom in the energies of their measured crystals as we scaled the cells. Such steps turned up with Be, Na, Mg, K, Ca, Cr, Mn, Fe, Co, Ni, Rb, Sr, Tc, Ru, Pd, In, Sn, Cs, Ba, Eu, Re, Os, Tl and Pb, though seldom with some of them. Smaller ones, of up to about 7 meV per atom, also turned up with some of the other elements, most often Mo and W.", "caveats": ["Grey tin, the reference for Sn, really lies about 0.02 eV per atom below white tin, the metal (Mehl et al., arXiv:2010.07168), and r²SCAN makes that 0.13. So a metal's formation energy can be about 0.1 eV too high for each Sn atom, as our fit to measured intermetallics also finds, with a wide scatter. That changes its energy above competing phases only as far as elemental Sn is one of those competing phases."]}, "notes": ["Grey tin, the reference for Sn, really lies about 0.02 eV per atom below white tin, the metal (Mehl et al., arXiv:2010.07168), and r²SCAN makes that 0.13. So a metal's formation energy can be about 0.1 eV too high for each Sn atom, as our fit to measured intermetallics also finds, with a wide scatter. That changes its energy above competing phases only as far as elemental Sn is one of those competing phases.", "The dispersion term of r²SCAN+D4 can change abruptly with an atom's number of neighbours. As we scaled measured crystals' cells, this put steps of up to 12 meV per atom in the energies of some with Ni, and of up to 7 meV per atom in the energies of some with Sn. We didn't check this crystal or its elements' references for such a step. One could make its cell and energy wrong."], "values": {"volume_Å3_per_atom": 13.33, "density_g_per_cm3": 9.49, "formation_energy_eV_per_atom": 0.063, "band_gap_eV": 0.0, "magnetic_order": "none"}, "structure": {"cell": {"a": 5.974}, "sites": [["Cu", "8c", 0.25, 0.25, 0.25], ["Ni", "4a", 0, 0, 0], ["Sn", "4b", 0.5, 0.5, 0.5]], "relaxed_in": "r²SCAN+D4", "starting_structure": "a calculated one from the Materials Project", "before_relaxation": {"space_group": "Fm-3m", "cell": {"a": 6.051}, "sites": [["Cu", "8c", 0.25, 0.25, 0.25], ["Ni", "4a", 0, 0, 0], ["Sn", "4b", 0.5, 0.5, 0.5]]}}, "notes_on_the_results": {"notes": ["Relaxed Cu₂NiSn: space group Fm-3m, 4 atoms in the primitive cell, 13.33 Å³ per atom, 9.49 g/cm³", "Neighbours: Cu has 4 Sn at 2.59 Å, 4 Ni at 2.59 Å and 6 Cu at 2.99 Å. Ni has 8 Cu at 2.59 Å and 6 Sn at 2.99 Å. Sn has 8 Cu at 2.59 Å and 6 Ni at 2.99 Å.", "Formation energy: 0.063 eV per atom, from fcc Cu (space group Fm-3m), ferromagnetic fcc Ni (space group Fm-3m) and grey Sn (space group Fd-3m).", "Magnetism: no moments. No lower state came from starting with parallel or opposed spins.", "Band gap (r²SCAN+D4): none, so it is a metal. The density of states at the Fermi level, averaged over about 0.1 eV, is 0.40 per eV per atom."]}, "run_times": {"this_calculation": ["The learned potential PET-OMat, first guess at the structure, which DFT may not use (4 atoms): 7 s on 4 vCPUs (Intel Xeon).", "r²SCAN+D4 single point, 8 runs: from 3 s (4 atoms, 6×6×6 k-mesh, spin-polarised) to 14 s (8 atoms, 432 k-points, spin-polarised, light settings) on 4 vCPUs (AMD EPYC), summing to 43 s.", "r²SCAN+D4 relaxation, 2 runs (4 atoms): 5 s (9×9×9 k-mesh, 5 steps) and 7 s (16×16×16 k-mesh, 4 steps) on 4 vCPUs (AMD EPYC).", "r²SCAN+D4 single point with band energies (4 atoms, 9×9×9 k-mesh, bands at 145 k-points): 6 s on 4 vCPUs (AMD EPYC).", "Together these used 4.5 vCPU-minutes."]}}